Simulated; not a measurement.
{"series": "Capture at the levels of Hg_Al in wurtzite AlN", "what_changes": "the charge", "about": "These values are gathered from the members' own records, and the series may have further members that aren't given here. A pair of members is compared in the methods that have both. The methods disagree on it if two put it in opposite orders, each by more than any stated margin, and it's otherwise too close to tell if one is within that margin. Signs are counted likewise. A percentage is null where the mean size is within the margin. Agreement between methods doesn't show that they're right.", "quantities": [{"quantity": "the level above the valence band, in eV", "methods_and_checks": ["DFT, in supercells of 120 to 224 sites, with the screened hybrid HSE06, r²SCAN with 1/ε∞ of exact exchange (DD-r²SCAN), the middle-range hybrid HISS and plain r²SCAN. Each has its own band edges and its own curves, along the line between the two charges' minima. A small v is a vacancy. HSE06's levels passed their lab check, missing 55 measured ones, mostly in Si, Ge and GaN, by 0.13 eV on average (10% of the gap), while HISS's and r²SCAN's failed it. HSE06's differences within a host missed by 0.14 eV, nearly their own mean size, its only three in oxides were about 0.4 eV too shallow, and no gate oxide or silicon nitride was checked."], "members": [{"member": "(+1/0)", "HSE06": 0.58, "DD-r²SCAN": 1.06, "HISS": 0.94, "r²SCAN": 0.2}, {"member": "(0/-1)", "HSE06": 1.22, "DD-r²SCAN": 1.71, "HISS": 1.59, "r²SCAN": 0.84}], "agreement": {"margin": 0.03, "all methods": {"on_each_member's_sign": {"agree": 2, "disagree": 0}, "on_each_pair's_order": {"disagree": 0}}, "DD-r²SCAN against HSE06": {"on_each_member's_sign": {"agree": 2, "disagree": 0}, "on_each_pair's_order": {"disagree": 0}, "mean_difference": 0.485, "mean_absolute_difference_as_percent_of_the_mean_size": 53.9, "mean_absolute_difference_in_changes_between_members_as_percent_of_their_mean_size": 1.6}, "HISS against HSE06": {"on_each_member's_sign": {"agree": 2, "disagree": 0}, "on_each_pair's_order": {"disagree": 0}, "mean_difference": 0.365, "mean_absolute_difference_as_percent_of_the_mean_size": 40.6, "mean_absolute_difference_in_changes_between_members_as_percent_of_their_mean_size": 1.6}, "r²SCAN against HSE06": {"on_each_member's_sign": {"agree": 2, "disagree": 0}, "on_each_pair's_order": {"disagree": 0}, "mean_absolute_difference_as_percent_of_the_mean_size": 42.2, "mean_absolute_difference_in_changes_between_members_as_percent_of_their_mean_size": 0.0}}}, {"quantity": "the mean of the two charges' relaxation energies, in eV", "methods_and_checks": ["DFT, in supercells of 120 to 224 sites, with the screened hybrid HSE06, r²SCAN with 1/ε∞ of exact exchange (DD-r²SCAN), the middle-range hybrid HISS and plain r²SCAN. Each has its own band edges and its own curves, along the line between the two charges' minima. A small v is a vacancy. These missed their lab check: 20 in HSE06, mostly in GaN, were too large by 0.17 eV on average (53% of their mean), as an offset and not a factor, though changes within a host were good to 28%."], "members": [{"member": "(+1/0)", "HSE06": 0.52, "DD-r²SCAN": 0.61, "HISS": 0.67, "r²SCAN": 0.43}, {"member": "(0/-1)", "HSE06": 0.57, "DD-r²SCAN": 0.63, "HISS": 0.68, "r²SCAN": 0.5}], "agreement": {"margin": 0.03, "all methods": {"on_each_member's_sign": {"agree": 2, "disagree": 0}, "on_each_pair's_order": {"agree": 0, "disagree": 0}}, "DD-r²SCAN against HSE06": {"on_each_member's_sign": {"agree": 2, "disagree": 0}, "on_each_pair's_order": {"agree": 0, "disagree": 0}, "mean_difference": 0.075, "mean_absolute_difference_as_percent_of_the_mean_size": 13.8, "mean_absolute_difference_in_changes_between_members_as_percent_of_their_mean_size": 60.0}, "HISS against HSE06": {"on_each_member's_sign": {"agree": 2, "disagree": 0}, "on_each_pair's_order": {"agree": 0, "disagree": 0}, "mean_difference": 0.13, "mean_absolute_difference_as_percent_of_the_mean_size": 23.9, "mean_absolute_difference_in_changes_between_members_as_percent_of_their_mean_size": 80.0}, "r²SCAN against HSE06": {"on_each_member's_sign": {"agree": 2, "disagree": 0}, "on_each_pair's_order": {"disagree": 0}, "mean_difference": -0.08, "mean_absolute_difference_as_percent_of_the_mean_size": 14.7, "mean_absolute_difference_in_changes_between_members_as_percent_of_their_mean_size": 40.0}}}, {"quantity": "the classical barrier to capturing a hole, in eV, where the level is in the gap and the curves give one under 2.5", "methods_and_checks": ["DFT, in supercells of 120 to 224 sites, with the screened hybrid HSE06, r²SCAN with 1/ε∞ of exact exchange (DD-r²SCAN), the middle-range hybrid HISS and plain r²SCAN. Each has its own band edges and its own curves, along the line between the two charges' minima. A small v is a vacancy. These missed their lab check: half of 16 in HSE06 were 0.12 to 2.3 eV where the measured activation energy is under 0.09, so a high one doesn't show that the real capture is slow."], "members": [{"member": "(+1/0)", "note": "HSE06's, DD-r²SCAN's and HISS's rest on an extended curve.", "HSE06": 0.0, "HISS": 0.07, "r²SCAN": 0.03}, {"member": "(0/-1)", "note": "HSE06's, DD-r²SCAN's, HISS's and r²SCAN's rest on an extended curve.", "r²SCAN": 0.09}]}]}